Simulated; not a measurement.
{"formula": "BaCa2O3", "space_group": "P-3m1", "property": "lattice thermal conductivity", "of": {"temperature_K": 300}, "method": {"name": "the phonons' Boltzmann equation with three-phonon, four-phonon and isotope scattering, and wave-like tunnelling between branches, on forces from r²SCAN", "program": "The DFT code, phono3py 4.13 and FourPhonon 1.3, with our own scripts for the force constants", "known_error": "In our test of r²SCAN near 300 K on 44 crystals that are bonded in three dimensions, it lay typically 13% above single crystals' measured values and 50% above polycrystals', and one in ten was off by a factor of 2."}, "notes": ["Ba and Ca are ordered here on sites with like surroundings, over which a real sample may mix them at random. The conductivity is the ordered model's. Scattering by disorder is left out, so the disordered alloy's may be several times lower, above all where it mixes unlike masses.", "The conductivity is a mean over directions, for the perfect lattice as it is at 0 K, whether or not that survives to this temperature.", "The force constants were fitted to the forces in 124 randomly displaced supercells, with Born charges found by perturbation theory with r²SCAN.", "The strongest bonds set the cubic forces' share, which says little of a loosely held atom.", "The carriers' medians are weighted by the heat that each mode carries, and that of the free path needn't be the product of the other two. These medians follow whichever modes still carry the heat, so more scattering can raise them.", "Branches are counted from the lowest at each wavevector.", "The phonons' mesh has 2,023 wavevectors, and a listed mode's share of the heat is that of all its equivalent wavevectors together. The modes nearest Γ also stand for the longer waves that the mesh misses, so their shares, and those of the lowest frequencies, depend on the mesh.", "Tunnelling between branches is in the conductivity, and is left out of the shares of the heat and of the medians.", "Wavevectors q are in the reciprocal axes of the conventional cell.", "The remaining notes are on the crystal's structure and ground state.", "The gap in r²SCAN is typically 20 to 30% too narrow, by our tests."], "structure": {"cell": {"a": 3.546, "c": 8.839}, "sites": [["Ba", "1a", 0, 0, 0], ["Ca", "2d", "1/3", "2/3", 0.3474], ["O", "1b", 0, 0, 0.5], ["O", "2d", "1/3", "2/3", 0.8047]], "relaxed_in": "r²SCAN", "starting_structure": "a calculated one from the Open Quantum Materials Database"}, "values": {"conductivity_W_per_m_K": 4.0, "conductivity_by_axis_W_per_m_K": {"a": 4.3, "b": 4.3, "c": 3.3}, "isotopically_pure_conductivity_W_per_m_K": 4.0, "conductivity_in_100_nm_grains_W_per_m_K": 3.1, "conductivity_by_axis_within_one_100_nm_grain_W_per_m_K": {"a": 3.6, "b": 3.6, "c": 2.0}, "frequency_below_which_heat_is_carried_in_100_nm_grains_cm-1": {"50%": 103, "90%": 294}, "percent_of_heat_by_the_lowest_three_branches_in_100_nm_grains": 54, "lattice_thermal_diffusivity_mm2_per_s": 1.7, "isochoric_heat_capacity_MJ_per_m3_K": 2.28, "heat_carriers": {"median_free_path_nm": 9.5, "median_speed_km_per_s": 2.9, "median_lifetime_ps": 4.8, "percent_of_heat_capacity_that_carries_half_the_heat": 2.4}, "frequency_below_which_heat_is_carried_cm-1": {"50%": 82, "90%": 277}, "percent_of_heat_by_frequency_cm-1": {"0 to 50": 32, "50 to 100": 27, "100 to 150": 14, "150 to 200": 9, "200 to 250": 5, "250 to 300": 5, "300 to 350": 2, "350 to 400": 3, "over 400": 3}, "percent_of_heat_by_branch": {"1": 12, "2": 26, "3": 26, "4": 7, "5": 6, "6": 3, "7 to 18": 20}, "modes_that_carry_the_most_heat": [{"branch": 3, "at": "q = (0, 0, 1/7)", "equivalent_wavevectors": 2, "frequency_cm-1": 34, "speed_km_per_s": 6.3, "lifetime_ps": 75, "percent_of_heat": 5.8}, {"branch": 2, "at": "q = (1/17, 0, 1/7)", "equivalent_wavevectors": 6, "frequency_cm-1": 29, "speed_km_per_s": 3.3, "lifetime_ps": 68, "percent_of_heat": 4.0}, {"branch": 3, "at": "q = (1/17, 0, 0)", "equivalent_wavevectors": 6, "frequency_cm-1": 37, "speed_km_per_s": 5.6, "lifetime_ps": 17, "percent_of_heat": 3.4}, {"branch": 1, "at": "q = (1/17, 0, 1/7)", "equivalent_wavevectors": 6, "frequency_cm-1": 27, "speed_km_per_s": 3.0, "lifetime_ps": 59, "percent_of_heat": 2.8}, {"branch": 3, "at": "q = (0, 1/17, 1/7)", "equivalent_wavevectors": 6, "frequency_cm-1": 49, "speed_km_per_s": 5.3, "lifetime_ps": 14, "percent_of_heat": 2.1}, {"branch": 2, "at": "q = (0, 1/17, 1/7)", "equivalent_wavevectors": 6, "frequency_cm-1": 29, "speed_km_per_s": 3.4, "lifetime_ps": 33, "percent_of_heat": 2.0}, {"branch": 1, "at": "q = (1/17, 0, 0)", "equivalent_wavevectors": 6, "frequency_cm-1": 21, "speed_km_per_s": 3.1, "lifetime_ps": 26, "percent_of_heat": 1.7}, {"branch": 2, "at": "q = (1/17, 0, 0)", "equivalent_wavevectors": 6, "frequency_cm-1": 23, "speed_km_per_s": 3.5, "lifetime_ps": 21, "percent_of_heat": 1.7}], "heat_capacity_weighted_anharmonic_linewidth_percent_of_frequency": 3.5, "cubic_forces_at_classical_thermal_displacements_percent_of_harmonic": 15, "four_phonon_percent_of_heat_carrying_phonons_scattering": 10, "tunnelling_percent_of_conductivity": 7}, "ground_state": {"method": "r²SCAN", "program": "dft", "energy_above_hull_meV_per_atom": 88, "magnetic_order": "none"}, "notes_on_the_results": {"notes": ["The conductivity would be 11% higher without four-phonon scattering, and unchanged in the relaxation-time approximation.", "Our own correction for the longest sound waves, which phono3py's mesh samples poorly, gives 9% of the conductivity.", "The grains' walls are taken to scatter every phonon. The conductivity in grains includes 0.30 W/(m K) of tunnelling, which was calculated again with the walls' scattering added to the modes' widths. The values by axis within one grain include tunnelling.", "Tunnelling isn't calculated again for the mean values without four-phonon scattering and with one isotope of each element, but is held at 0.29 W/(m K).", "By the fitted force constants, the lowest optical mode at Γ is 81 cm⁻¹, moving the atoms mostly perpendicular to c, with 48% of its kinetic energy on Ba, 39% on Ca and 14% on O; and the lowest mode of the waves that double the cell, at A, is 48 cm⁻¹, moving the atoms mostly perpendicular to c, with 94% of its kinetic energy on Ba. A mode can be low because its atoms are heavy, so these shares needn't show which atom is held most loosely.", "A separate calculation of its harmonic spectrum, by frozen waves, found no imaginary mode at its own wavevectors."]}, "run_times": {"this_property": ["Drawing of randomly displaced supercells: 1 s on 4 vCPUs (Intel Xeon).", "r²SCAN single point, 128 runs: from 5 s (18 atoms, 2×2×2 k-mesh) to 18 s (30 atoms, 8 k-points) on 4 vCPUs (AMD EPYC), summing to 23 min.", "r²SCAN DFPT permittivity and Born charges with their ground state (6 atoms, 144 k-points, further k-points of its own for the field's response): 11 s on 4 vCPUs (Intel Xeon 6975P-C).", "phono3py and FourPhonon, phonon Boltzmann transport with three-phonon scattering and randomly sampled four-phonon processes, after a fit of force constants to given forces (6 atoms, 2,023 three-phonon q-points): 3.7 min on 16 vCPUs (AMD EPYC).", "Together these used 2.5 vCPU-hours."]}}